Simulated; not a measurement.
{"formula": "Rh5Ga4Sn", "space_group": "P4/mmm", "property": "Bader charges", "method": {"name": "r²SCAN, with Bader's analysis of the density", "program": "our DFT code", "known_error": "In our tests on over 100 crystals, our DFT code's and VASP's mean charges of an element differed by 0.01 e in the median, and by about 0.3 e at most, in perchlorates, where our DFT code's match a calculation with all the electrons."}, "notes": ["A Bader charge is not an oxidation state: in a salt it's usually smaller, and in an alloy it also counts how the atoms share the space.", "Our own script averages the atoms' charges, and gives any maximum of the density on a bond between two like atoms of a non-metal or metalloid to those atoms.", "Electrons between the atoms, as in an electride, count as an atom's unless the density has a maximum there.", "The values leave out spin–orbit coupling."], "values": {"mean_charges_e": {"Rh": -0.65, "Ga": 0.66, "Sn": 0.62}, "mean_basin_volumes_Å3": {"Rh": 16.5, "Ga": 10.9, "Sn": 16.1}}, "structure": {"cell": {"a": 2.997, "c": 15.841}, "sites": [["Rh", "1a", 0, 0, 0], ["Rh", "2g", 0, 0, 0.1893], ["Rh", "2g", 0, 0, 0.3815], ["Ga", "2h", 0.5, 0.5, 0.0955], ["Ga", "2h", 0.5, 0.5, 0.2873], ["Sn", "1d", 0.5, 0.5, 0.5]], "relaxed_in": "r²SCAN", "starting_structure": "a calculated one from the Alexandria database"}, "ground_state": {"method": "r²SCAN", "program": "our DFT code", "energy_above_hull_meV_per_atom": 44, "magnetic_order": "none"}, "run_times": {"this_property": ["Our DFT code, r²SCAN single point with Bader charges (10 atoms, 676 k-points): 35 s on 4 vCPUs (AMD EPYC)."]}}